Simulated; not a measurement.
{"material": "amorphous Ti₂Y₂O₇ on GaN", "family": "amorphous insulators on GaN and silicon carbide", "design": {"channel": "GaN", "host": "Y", "guest": "Ti", "share": 0.5, "nitrogen": 0}, "what": "one periodic stack of amorphous Ti₂Y₂O₇ and GaN(0001), with two interfaces", "formula": "Ga120Ti20Y20H18N120O79", "method": "Quenched from the melt with the learned potential PET-MAD, and partly relaxed in r²SCAN with the channel's inner planes held. The barriers use this stack's line-up, HSE06 edges for the channel, and dielectric-dependent PBE0 edges for the vibrating glass. The channel is two mirrored halves, whose backs are capped with hydrogen and face each other across a gap.", "check_against_measurements": {"summary": "Barriers for holes were compared with 18 photoemission values from three groups, mostly of simple oxides on GaN. A change of insulator within one group's values was 0.63 eV off, against 1.03 eV for predicting no change, but among the metal oxides alone it was hardly better than predicting no change. Barriers for electrons failed the same check (1.6 eV off, no better than no change), and oxynitrides, the interface's own dipole and the other properties are unchecked.", "properties": {"barrier for holes": {"bar": "missed, with an error in a change of 0.63 eV, where 0.5 was allowed and predicting no change gives 1.03", "least_change_taken_as_resolved": "0.65 eV"}}, "failed": {"barrier for electrons": "an error in a change of 1.63 eV, against a bar of 0.50 and 1.60 for predicting no change"}}, "known_limit": "Against 12 measured cases on GaN and SiC, ten of this method's conduction edges were within about 0.8 eV, as often high as low. MgO's was about 3 eV too low, and that of an oxide of Al and Ti 1.5 eV too high. So a change in the barrier for electrons between insulators was no better than predicting none.", "caveats": ["By our own rule, a cell is partly crystallised if its cations' strongest Bragg peak is over half a perfect crystal's. Glassy ones have 0.15 to 0.4 of it, and some lie between.", "The hybrid's gaps of these glasses can miss those of real films by about 2 eV either way. Silica's is 9.9 eV against a measured 8.9 (Afanas'ev and Stesmans, 2000), and MgO's barriers on GaN are 2.3 eV for holes and 0.1 for electrons, against a measured 1.2 and 2.8 (Supardan and colleagues, 2019)."], "against_photoemission": "This very pair wasn't compared. In the check's TiO₂ on GaN, the insulator's conduction edge over the channel's valence edge is 0.53 eV above one group's measured value, and the barrier for holes is 0.34 eV above one group's measured value. This design may miss by another amount.", "quench_ps": 13.8, "partly_crystallised": false, "strongest_bragg_peak_of_the_cations": 0.225, "barriers_ev": {"electrons": 1.19, "holes": 0.878}, "r2scan_gap_at_one_k_point_ev": 2.405, "largest_force_left_ev_angstrom": 0.081, "structure_from_learned_potential": {"lattice_angstrom": [[9.567, 5.524, 0.0], [-9.567, 5.524, 0.0], [0.0, 0.0, 44.931]], "sites_fractional": [["Ga", 0.0037, 0.5008, 0.6241], ["Ga", 0.1693, 0.827, 0.6277], ["Ga", 0.0045, 0.0049, 0.6247], ["Ga", 0.1706, 0.3395, 0.6229], ["Ga", 0.3423, 0.6707, 0.626], ["Ga", 0.3332, 0.1613, 0.6261], ["Ga", 0.5011, 0.4971, 0.6253], ["Ga", 0.6672, 0.8339, 0.6233], ["Ga", 0.5033, 0.0014, 0.6232], ["Ga", 0.6756, 0.3362, 0.6216], ["Ga", 0.8363, 0.6712, 0.6254], ["Ga", 0.8375, 0.1693, 0.6228], ["N", 0.173, 0.6658, 0.6112], ["N", 0.3319, 0.9949, 0.611], ["N", 0.1704, 0.1694, 0.6111], ["N", 0.3385, 0.5038, 0.6103], ["N", 0.5034, 0.8347, 0.6093], ["N", 0.5016, 0.3291, 0.6107], ["N", 0.6674, 0.6658, 0.6107], ["N", 0.8366, 0.0005, 0.6101], ["N", 0.6699, 0.1663, 0.609], ["N", 0.8401, 0.5084, 0.6099], ["N", 0.0068, 0.8376, 0.6119], ["N", 0.0034, 0.3363, 0.6087], ["Ga", 0.1681, 0.6671, 0.5674], ["Ga", 0.3324, 0.9989, 0.5673], ["Ga", 0.1674, 0.1669, 0.567], ["Ga", 0.3344, 0.5013, 0.5669], ["Ga", 0.4999, 0.833, 0.5664], ["Ga", 0.4994, 0.3325, 0.567], ["Ga", 0.6667, 0.6661, 0.567], ["Ga", 0.8339, 0.9999, 0.5665], ["Ga", 0.6668, 0.166, 0.5659], ["Ga", 0.8348, 0.5019, 0.5664], ["Ga", 0.0016, 0.8339, 0.5676], ["Ga", 0.0006, 0.3342, 0.566], ["N", 0.0, 0.5, 0.5524], ["N", 0.1667, 0.8333, 0.5524], ["N", 0.0, 0.0, 0.5524], ["N", 0.1667, 0.3333, 0.5524], ["N", 0.3333, 0.6667, 0.5524], ["N", 0.3333, 0.1667, 0.5524], ["N", 0.5, 0.5, 0.5524], ["N", 0.6667, 0.8333, 0.5524], ["N", 0.5, 0.0, 0.5524], ["N", 0.6667, 0.3333, 0.5524], ["N", 0.8333, 0.6667, 0.5524], ["N", 0.8333, 0.1667, 0.5524], ["Ga", 0.0, 0.5, 0.5089], ["Ga", 0.1667, 0.8333, 0.5089], ["Ga", 0.0, 0.0, 0.5089], ["Ga", 0.1667, 0.3333, 0.5089], ["Ga", 0.3333, 0.6667, 0.5089], ["Ga", 0.3333, 0.1667, 0.5089], ["Ga", 0.5, 0.5, 0.5089], ["Ga", 0.6667, 0.8333, 0.5089], ["Ga", 0.5, 0.0, 0.5089], ["Ga", 0.6667, 0.3333, 0.5089], ["Ga", 0.8333, 0.6667, 0.5089], ["Ga", 0.8333, 0.1667, 0.5089], ["N", 0.1667, 0.6667, 0.4946], ["N", 0.3333, 1.0, 0.4946], ["N", 0.1667, 0.1667, 0.4946], ["N", 0.3333, 0.5, 0.4946], ["N", 0.5, 0.8333, 0.4946], ["N", 0.5, 0.3333, 0.4946], ["N", 0.6667, 0.6667, 0.4946], ["N", 0.8333, 1.0, 0.4946], ["N", 0.6667, 0.1667, 0.4946], ["N", 0.8333, 0.5, 0.4946], ["N", 0.0, 0.8333, 0.4946], ["N", 1.0, 0.3333, 0.4946], ["Ga", 0.1667, 0.6667, 0.4511], ["Ga", 0.3333, 1.0, 0.4511], ["Ga", 0.1667, 0.1667, 0.4511], ["Ga", 0.3333, 0.5, 0.4511], ["Ga", 0.5, 0.8333, 0.4511], ["Ga", 0.5, 0.3333, 0.4511], ["Ga", 0.6667, 0.6667, 0.4511], ["Ga", 0.8333, 1.0, 0.4511], ["Ga", 0.6667, 0.1667, 0.4511], ["Ga", 0.8333, 0.5, 0.4511], ["Ga", 0.0, 0.8333, 0.4511], ["Ga", 1.0, 0.3333, 0.4511], ["N", 0.0, 0.5, 0.4368], ["N", 0.1667, 0.8333, 0.4368], ["N", 0.0, 0.0, 0.4368], ["N", 0.1667, 0.3333, 0.4368], ["N", 0.3333, 0.6667, 0.4368], ["N", 0.3333, 0.1667, 0.4368], ["N", 0.5, 0.5, 0.4368], ["N", 0.6667, 0.8333, 0.4368], ["N", 0.5, 0.0, 0.4368], ["N", 0.6667, 0.3333, 0.4368], ["N", 0.8333, 0.6667, 0.4368], ["N", 0.8333, 0.1667, 0.4368], ["Ga", 0.0, 0.5, 0.3932], ["Ga", 0.1667, 0.8333, 0.3932], ["Ga", 0.0, 0.0, 0.3932], ["Ga", 0.1667, 0.3333, 0.3932], ["Ga", 0.3333, 0.6667, 0.3932], ["Ga", 0.3333, 0.1667, 0.3932], ["Ga", 0.5, 0.5, 0.3932], ["Ga", 0.6667, 0.8333, 0.3932], ["Ga", 0.5, 0.0, 0.3932], ["Ga", 0.6667, 0.3333, 0.3932], ["Ga", 0.8333, 0.6667, 0.3932], ["Ga", 0.8333, 0.1667, 0.3932], ["N", 0.1667, 0.6667, 0.379], ["N", 0.3333, 1.0, 0.379], ["N", 0.1667, 0.1667, 0.379], ["N", 0.3333, 0.5, 0.379], ["N", 0.5, 0.8333, 0.379], ["N", 0.5, 0.3333, 0.379], ["N", 0.6667, 0.6667, 0.379], ["N", 0.8333, 1.0, 0.379], ["N", 0.6667, 0.1667, 0.379], ["N", 0.8333, 0.5, 0.379], ["N", 0.0, 0.8333, 0.379], ["N", 1.0, 0.3333, 0.379], ["H", 0.3333, 1.0, 0.3563], ["H", 0.1667, 0.1667, 0.3563], ["H", 0.3333, 0.5, 0.3563], ["H", 0.5, 0.8333, 0.3563], ["H", 0.6667, 0.6667, 0.3563], ["H", 0.6667, 0.1667, 0.3563], ["H", 0.8333, 0.5, 0.3563], ["H", 0.0, 0.8333, 0.3563], ["H", 1.0, 0.3333, 0.3563], ["Ga", 0.994, 0.4957, 0.0], ["Ga", 0.1633, 0.8312, 0.0003], ["Ga", 0.9972, 0.9896, 0.0004], ["Ga", 0.1656, 0.3345, 0.9997], ["Ga", 0.3319, 0.6652, 0.0005], ["Ga", 0.3282, 0.167, 0.0002], ["Ga", 0.4976, 0.4987, 0.0005], ["Ga", 0.6625, 0.8346, 0.9991], ["Ga", 0.5002, 0.0061, 0.0007], ["Ga", 0.6642, 0.3321, 0.0015], ["Ga", 0.8262, 0.661, 0.0026], ["Ga", 0.8417, 0.1665, 0.9973], ["N", 0.1632, 0.663, 0.0137], ["N", 0.3295, 0.0004, 0.0142], ["N", 0.162, 0.165, 0.0141], ["N", 0.3327, 0.5005, 0.0143], ["N", 0.4961, 0.8361, 0.0141], ["N", 0.4959, 0.3313, 0.015], ["N", 0.6618, 0.6682, 0.0146], ["N", 0.8325, 0.9977, 0.0133], ["N", 0.6721, 0.1668, 0.0128], ["N", 0.8296, 0.4959, 0.0155], ["N", 0.9965, 0.8241, 0.0156], ["N", 0.9999, 0.3331, 0.0145], ["Ga", 0.166, 0.6659, 0.0575], ["Ga", 0.3327, 0.0001, 0.0578], ["Ga", 0.1662, 0.1667, 0.0575], ["Ga", 0.3331, 0.4999, 0.0578], ["Ga", 0.4997, 0.8336, 0.0576], ["Ga", 0.4993, 0.3331, 0.0581], ["Ga", 0.6658, 0.6673, 0.0579], ["Ga", 0.8333, 0.0001, 0.0571], ["Ga", 0.6684, 0.1667, 0.0572], ["Ga", 0.8334, 0.4994, 0.0584], ["Ga", 1.0, 0.8324, 0.0584], ["Ga", 0.9999, 0.333, 0.0575], ["N", 0.0, 0.5, 0.072], ["N", 0.1667, 0.8333, 0.072], ["N", 0.0, 0.0, 0.072], ["N", 0.1667, 0.3333, 0.072], ["N", 0.3333, 0.6667, 0.072], ["N", 0.3333, 0.1667, 0.072], ["N", 0.5, 0.5, 0.072], ["N", 0.6667, 0.8333, 0.072], ["N", 0.5, 0.0, 0.072], ["N", 0.6667, 0.3333, 0.072], ["N", 0.8333, 0.6667, 0.072], ["N", 0.8333, 0.1667, 0.072], ["Ga", 0.0, 0.5, 0.1156], ["Ga", 0.1667, 0.8333, 0.1156], ["Ga", 0.0, 0.0, 0.1156], ["Ga", 0.1667, 0.3333, 0.1156], ["Ga", 0.3333, 0.6667, 0.1156], ["Ga", 0.3333, 0.1667, 0.1156], ["Ga", 0.5, 0.5, 0.1156], ["Ga", 0.6667, 0.8333, 0.1156], ["Ga", 0.5, 0.0, 0.1156], ["Ga", 0.6667, 0.3333, 0.1156], ["Ga", 0.8333, 0.6667, 0.1156], ["Ga", 0.8333, 0.1667, 0.1156], ["N", 0.1667, 0.6667, 0.1299], ["N", 0.3333, 1.0, 0.1299], ["N", 0.1667, 0.1667, 0.1299], ["N", 0.3333, 0.5, 0.1299], ["N", 0.5, 0.8333, 0.1299], ["N", 0.5, 0.3333, 0.1299], ["N", 0.6667, 0.6667, 0.1299], ["N", 0.8333, 1.0, 0.1299], ["N", 0.6667, 0.1667, 0.1299], ["N", 0.8333, 0.5, 0.1299], ["N", 0.0, 0.8333, 0.1299], ["N", 1.0, 0.3333, 0.1299], ["Ga", 0.1667, 0.6667, 0.1734], ["Ga", 0.3333, 1.0, 0.1734], ["Ga", 0.1667, 0.1667, 0.1734], ["Ga", 0.3333, 0.5, 0.1734], ["Ga", 0.5, 0.8333, 0.1734], ["Ga", 0.5, 0.3333, 0.1734], ["Ga", 0.6667, 0.6667, 0.1734], ["Ga", 0.8333, 1.0, 0.1734], ["Ga", 0.6667, 0.1667, 0.1734], ["Ga", 0.8333, 0.5, 0.1734], ["Ga", 0.0, 0.8333, 0.1734], ["Ga", 1.0, 0.3333, 0.1734], ["N", 0.0, 0.5, 0.1877], ["N", 0.1667, 0.8333, 0.1877], ["N", 0.0, 0.0, 0.1877], ["N", 0.1667, 0.3333, 0.1877], ["N", 0.3333, 0.6667, 0.1877], ["N", 0.3333, 0.1667, 0.1877], ["N", 0.5, 0.5, 0.1877], ["N", 0.6667, 0.8333, 0.1877], ["N", 0.5, 0.0, 0.1877], ["N", 0.6667, 0.3333, 0.1877], ["N", 0.8333, 0.6667, 0.1877], ["N", 0.8333, 0.1667, 0.1877], ["Ga", 0.0, 0.5, 0.2312], ["Ga", 0.1667, 0.8333, 0.2312], ["Ga", 0.0, 0.0, 0.2312], ["Ga", 0.1667, 0.3333, 0.2312], ["Ga", 0.3333, 0.6667, 0.2312], ["Ga", 0.3333, 0.1667, 0.2312], ["Ga", 0.5, 0.5, 0.2312], ["Ga", 0.6667, 0.8333, 0.2312], ["Ga", 0.5, 0.0, 0.2312], ["Ga", 0.6667, 0.3333, 0.2312], ["Ga", 0.8333, 0.6667, 0.2312], ["Ga", 0.8333, 0.1667, 0.2312], ["N", 0.1667, 0.6667, 0.2455], ["N", 0.3333, 1.0, 0.2455], ["N", 0.1667, 0.1667, 0.2455], ["N", 0.3333, 0.5, 0.2455], ["N", 0.5, 0.8333, 0.2455], ["N", 0.5, 0.3333, 0.2455], ["N", 0.6667, 0.6667, 0.2455], ["N", 0.8333, 1.0, 0.2455], ["N", 0.6667, 0.1667, 0.2455], ["N", 0.8333, 0.5, 0.2455], ["N", 0.0, 0.8333, 0.2455], ["N", 1.0, 0.3333, 0.2455], ["H", 0.3333, 1.0, 0.2682], ["H", 0.1667, 0.1667, 0.2682], ["H", 0.3333, 0.5, 0.2682], ["H", 0.5, 0.8333, 0.2682], ["H", 0.6667, 0.6667, 0.2682], ["H", 0.6667, 0.1667, 0.2682], ["H", 0.8333, 0.5, 0.2682], ["H", 0.0, 0.8333, 0.2682], ["H", 1.0, 0.3333, 0.2682], ["O", 0.1603, 0.7894, 0.6686], ["Y", 0.2391, 0.9616, 0.7028], ["O", 0.5988, 0.9501, 0.8296], ["O", 0.799, 0.6256, 0.9623], ["O", 0.8994, 0.584, 0.7908], ["O", 0.6824, 0.2534, 0.7144], ["O", 0.8341, 0.7252, 0.8628], ["O", 0.7061, 0.3394, 0.662], ["O", 0.949, 0.2646, 0.712], ["O", 0.1781, 0.8169, 0.9583], ["O", 0.1952, 0.5823, 0.717], ["O", 0.564, 0.6247, 0.9071], ["O", 0.8817, 0.1969, 0.8281], ["Ti", 0.4631, 0.1794, 0.9355], ["O", 0.9594, 0.4688, 0.9594], ["Y", 0.4188, 0.2137, 0.8508], ["O", 0.5632, 0.9403, 0.7636], ["O", 0.1772, 0.2587, 0.7173], ["Ti", 0.0746, 0.6268, 0.6983], ["O", 0.17, 0.3521, 0.6644], ["O", 0.5473, 0.3389, 0.9119], ["Y", 0.3311, 0.5022, 0.9275], ["O", 0.6259, 0.2167, 0.8598], ["O", 0.5094, 0.9862, 0.6639], ["Y", 0.5209, 0.3068, 0.6876], ["Y", 0.9964, 0.0842, 0.8049], ["Ti", 0.8416, 0.3276, 0.687], ["O", 0.256, 0.3059, 0.9029], ["O", 0.8879, 0.3213, 0.7743], ["O", 0.1691, 0.53, 0.7855], ["O", 0.9137, 0.4821, 0.7166], ["Ti", 0.2257, 0.9732, 0.7898], ["Ti", 0.652, 0.6052, 0.8713], ["O", 0.7306, 0.5854, 0.7434], ["Ti", 0.232, 0.9179, 0.8884], ["O", 0.3421, 0.1482, 0.8022], ["O", 0.8332, 0.0331, 0.7694], ["Y", 0.0926, 0.3767, 0.7494], ["O", 0.6711, 0.7542, 0.7755], ["Ti", 0.829, 0.8518, 0.6826], ["O", 0.8943, 0.185, 0.9569], ["Y", 0.7129, 0.1156, 0.7939], ["O", 0.4808, 0.4187, 0.7232], ["Ti", 0.3466, 0.8404, 0.9448], ["O", 0.4338, 0.7064, 0.8032], ["O", 0.9898, 0.0208, 0.6687], ["Y", 0.9142, 0.9489, 0.8748], ["Ti", 0.6363, 0.8028, 0.8151], ["O", 0.3647, 0.8701, 0.907], ["Y", 0.3277, 0.4749, 0.8081], ["O", 0.1807, 0.0076, 0.7528], ["Y", 0.9919, 0.4344, 0.815], ["O", 0.3868, 0.6907, 0.6671], ["O", 0.1293, 0.4162, 0.8503], ["Y", 0.3451, 0.7217, 0.7578], ["O", 0.3717, 0.1, 0.9004], ["O", 0.5763, 0.6588, 0.8416], ["O", 0.0207, 0.9581, 0.962], ["O", 0.137, 0.6538, 0.8372], ["Ti", 0.5104, 0.8608, 0.6885], ["O", 0.978, 0.1645, 0.8944], ["O", 0.7759, 0.5526, 0.9068], ["O", 0.8423, 0.7136, 0.6662], ["Y", 0.9245, 0.7665, 0.7565], ["Ti", 0.1454, 0.5787, 0.8758], ["O", 0.3526, 0.5175, 0.7516], ["Ti", 0.7369, 0.3924, 0.8799], ["O", 0.3284, 0.1366, 0.6669], ["O", 0.6768, 0.8494, 0.6655], ["O", 0.3414, 0.6785, 0.9582], ["O", 0.3943, 0.8909, 0.7176], ["O", 0.0352, 0.8871, 0.8016], ["Ti", 0.6948, 0.9034, 0.7438], ["O", 0.2929, 0.8551, 0.7894], ["O", 0.3261, 0.1735, 0.958], ["Y", 0.3659, 0.8131, 0.8342], ["O", 0.272, 0.9526, 0.8493], ["Ti", 0.6682, 0.8149, 0.9215], ["O", 0.5011, 0.4987, 0.959], ["O", 0.3282, 0.3481, 0.8463], ["O", 0.4984, 0.4464, 0.7836], ["O", 0.1651, 0.2716, 0.7831], ["Y", 0.9691, 0.6986, 0.8318], ["Ti", 0.0437, 0.2092, 0.6874], ["Y", 0.7598, 0.1274, 0.8695], ["O", 0.4764, 0.0217, 0.9587], ["O", 0.6136, 0.4391, 0.857], ["Ti", 0.1592, 0.28, 0.868], ["O", 0.4863, 0.4695, 0.6653], ["Ti", 0.9502, 0.3431, 0.9332], ["O", 0.0958, 0.11, 0.8487], ["Y", 0.3579, 0.509, 0.6975], ["O", 0.8146, 0.9121, 0.8289], ["O", 0.666, 0.0035, 0.7131], ["Y", 0.7672, 0.4111, 0.7554], ["Y", 0.0997, 0.1408, 0.9344], ["O", 0.1773, 0.3445, 0.9589], ["O", 0.0683, 0.7573, 0.7238], ["O", 0.5369, 0.7296, 0.7228], ["Y", 0.9717, 0.7525, 0.9306], ["O", 0.6389, 0.85, 0.9591], ["O", 0.8701, 0.1993, 0.663], ["Y", 0.3292, 0.254, 0.7554], ["O", 0.8355, 0.8376, 0.919], ["O", 0.9932, 0.4929, 0.6653], ["Ti", 0.558, 0.5688, 0.7531], ["O", 0.6939, 0.9284, 0.8905], ["O", 0.3251, 0.6623, 0.875], ["Ti", 0.6464, 0.4843, 0.9399], ["O", 0.4201, 0.1401, 0.724], ["O", 0.0998, 0.7198, 0.8932], ["O", 0.095, 0.9548, 0.9017], ["O", 0.1122, 0.4646, 0.9106], ["O", 0.8879, 0.4753, 0.8564], ["O", 0.8053, 0.2973, 0.906], ["Ti", 0.5518, 0.0842, 0.734], ["O", 0.63, 0.3269, 0.9609], ["O", 0.5961, 0.1918, 0.7685], ["O", 0.8427, 0.8701, 0.7228]]}, "structure_after_r2scan": {"lattice_angstrom": [[9.567, 5.524, 0.0], [-9.567, 5.524, 0.0], [0.0, 0.0, 44.931]], "sites_fractional": [["Ga", 0.0028, 0.5011, 0.6239], ["Ga", 0.1684, 0.8276, 0.6274], ["Ga", 0.0039, 0.0054, 0.6247], ["Ga", 0.1696, 0.3398, 0.6229], ["Ga", 0.3417, 0.6712, 0.626], ["Ga", 0.3324, 0.1614, 0.626], ["Ga", 0.5, 0.4971, 0.6253], ["Ga", 0.6663, 0.8342, 0.6233], ["Ga", 0.5024, 0.0015, 0.623], ["Ga", 0.6743, 0.3365, 0.6215], ["Ga", 0.8357, 0.672, 0.6253], ["Ga", 0.8363, 0.1694, 0.6229], ["N", 0.1723, 0.6662, 0.6111], ["N", 0.3313, 0.9952, 0.6108], ["N", 0.1697, 0.1701, 0.611], ["N", 0.3376, 0.5041, 0.6102], ["N", 0.5028, 0.835, 0.6092], ["N", 0.5007, 0.3295, 0.6106], ["N", 0.6667, 0.6662, 0.6107], ["N", 0.8361, 0.0008, 0.6101], ["N", 0.6694, 0.1668, 0.6089], ["N", 0.8395, 0.5088, 0.6098], ["N", 0.0061, 0.8383, 0.6117], ["N", 0.0025, 0.3365, 0.6087], ["Ga", 0.1681, 0.6671, 0.5674], ["Ga", 0.3323, 0.9989, 0.5673], ["Ga", 0.1673, 0.167, 0.5671], ["Ga", 0.3343, 0.5014, 0.5669], ["Ga", 0.4999, 0.833, 0.5664], ["Ga", 0.4993, 0.3325, 0.5671], ["Ga", 0.6665, 0.6661, 0.5671], ["Ga", 0.8338, 0.0001, 0.5666], ["Ga", 0.6668, 0.1662, 0.566], ["Ga", 0.8348, 0.5021, 0.5665], ["Ga", 0.0015, 0.8341, 0.5676], ["Ga", 0.0005, 0.3342, 0.5661], ["N", 0.0, 0.5, 0.5524], ["N", 0.1667, 0.8333, 0.5524], ["N", 0.0, 0.0, 0.5524], ["N", 0.1667, 0.3333, 0.5524], ["N", 0.3333, 0.6667, 0.5524], ["N", 0.3333, 0.1667, 0.5524], ["N", 0.5, 0.5, 0.5524], ["N", 0.6667, 0.8333, 0.5524], ["N", 0.5, 0.0, 0.5524], ["N", 0.6667, 0.3333, 0.5524], ["N", 0.8333, 0.6667, 0.5524], ["N", 0.8333, 0.1667, 0.5524], ["Ga", 0.0, 0.5, 0.5089], ["Ga", 0.1667, 0.8333, 0.5089], ["Ga", 0.0, 0.0, 0.5089], ["Ga", 0.1667, 0.3333, 0.5089], ["Ga", 0.3333, 0.6667, 0.5089], ["Ga", 0.3333, 0.1667, 0.5089], ["Ga", 0.5, 0.5, 0.5089], ["Ga", 0.6667, 0.8333, 0.5089], ["Ga", 0.5, 0.0, 0.5089], ["Ga", 0.6667, 0.3333, 0.5089], ["Ga", 0.8333, 0.6667, 0.5089], ["Ga", 0.8333, 0.1667, 0.5089], ["N", 0.1667, 0.6667, 0.4946], ["N", 0.3333, 1.0, 0.4946], ["N", 0.1667, 0.1667, 0.4946], ["N", 0.3333, 0.5, 0.4946], ["N", 0.5, 0.8333, 0.4946], ["N", 0.5, 0.3333, 0.4946], ["N", 0.6667, 0.6667, 0.4946], ["N", 0.8333, 1.0, 0.4946], ["N", 0.6667, 0.1667, 0.4946], ["N", 0.8333, 0.5, 0.4946], ["N", 0.0, 0.8333, 0.4946], ["N", 1.0, 0.3333, 0.4946], ["Ga", 0.1667, 0.6667, 0.4511], ["Ga", 0.3333, 1.0, 0.4511], ["Ga", 0.1667, 0.1667, 0.4511], ["Ga", 0.3333, 0.5, 0.4511], ["Ga", 0.5, 0.8333, 0.4511], ["Ga", 0.5, 0.3333, 0.4511], ["Ga", 0.6667, 0.6667, 0.4511], ["Ga", 0.8333, 1.0, 0.4511], ["Ga", 0.6667, 0.1667, 0.4511], ["Ga", 0.8333, 0.5, 0.4511], ["Ga", 0.0, 0.8333, 0.4511], ["Ga", 1.0, 0.3333, 0.4511], ["N", 0.0, 0.5, 0.4368], ["N", 0.1667, 0.8333, 0.4368], ["N", 0.0, 0.0, 0.4368], ["N", 0.1667, 0.3333, 0.4368], ["N", 0.3333, 0.6667, 0.4368], ["N", 0.3333, 0.1667, 0.4368], ["N", 0.5, 0.5, 0.4368], ["N", 0.6667, 0.8333, 0.4368], ["N", 0.5, 0.0, 0.4368], ["N", 0.6667, 0.3333, 0.4368], ["N", 0.8333, 0.6667, 0.4368], ["N", 0.8333, 0.1667, 0.4368], ["Ga", 0.0, 0.5, 0.3932], ["Ga", 0.1667, 0.8333, 0.3932], ["Ga", 0.0, 0.0, 0.3932], ["Ga", 0.1667, 0.3333, 0.3932], ["Ga", 0.3333, 0.6667, 0.3932], ["Ga", 0.3333, 0.1667, 0.3932], ["Ga", 0.5, 0.5, 0.3932], ["Ga", 0.6667, 0.8333, 0.3932], ["Ga", 0.5, 0.0, 0.3932], ["Ga", 0.6667, 0.3333, 0.3932], ["Ga", 0.8333, 0.6667, 0.3932], ["Ga", 0.8333, 0.1667, 0.3932], ["N", 0.1667, 0.6667, 0.379], ["N", 0.3333, 1.0, 0.379], ["N", 0.1667, 0.1667, 0.379], ["N", 0.3333, 0.5, 0.379], ["N", 0.5, 0.8333, 0.379], ["N", 0.5, 0.3333, 0.379], ["N", 0.6667, 0.6667, 0.379], ["N", 0.8333, 1.0, 0.379], ["N", 0.6667, 0.1667, 0.379], ["N", 0.8333, 0.5, 0.379], ["N", 0.0, 0.8333, 0.379], ["N", 1.0, 0.3333, 0.379], ["H", 0.3333, 1.0, 0.3563], ["H", 0.1667, 0.1667, 0.3563], ["H", 0.3333, 0.5, 0.3563], ["H", 0.5, 0.8333, 0.3563], ["H", 0.6667, 0.6667, 0.3563], ["H", 0.6667, 0.1667, 0.3563], ["H", 0.8333, 0.5, 0.3563], ["H", 0.0, 0.8333, 0.3563], ["H", 1.0, 0.3333, 0.3563], ["Ga", 0.994, 0.4957, 0.9995], ["Ga", 0.1623, 0.8309, 0.0006], ["Ga", 0.9964, 0.9899, 0.0], ["Ga", 0.1653, 0.3341, 0.9996], ["Ga", 0.3314, 0.6647, 0.0006], ["Ga", 0.3282, 0.1669, 0.0003], ["Ga", 0.4983, 0.4993, 0.0003], ["Ga", 0.6624, 0.8356, 0.999], ["Ga", 0.5004, 0.0059, 0.0007], ["Ga", 0.6642, 0.3316, 0.0015], ["Ga", 0.8264, 0.6611, 0.0025], ["Ga", 0.8418, 0.1676, 0.9968], ["N", 0.1629, 0.6629, 0.0137], ["N", 0.3296, 0.0002, 0.0143], ["N", 0.1618, 0.1646, 0.014], ["N", 0.3329, 0.5002, 0.0142], ["N", 0.4956, 0.8359, 0.0141], ["N", 0.4961, 0.3317, 0.015], ["N", 0.6621, 0.6689, 0.0144], ["N", 0.8325, 0.9988, 0.0132], ["N", 0.672, 0.1666, 0.0129], ["N", 0.8299, 0.4957, 0.0154], ["N", 0.9962, 0.825, 0.0155], ["N", 1.0, 0.3336, 0.0143], ["Ga", 0.1658, 0.6657, 0.0574], ["Ga", 0.3327, 0.0002, 0.0578], ["Ga", 0.166, 0.1666, 0.0574], ["Ga", 0.3332, 0.4998, 0.0577], ["Ga", 0.4996, 0.8337, 0.0576], ["Ga", 0.4992, 0.3332, 0.058], ["Ga", 0.6658, 0.6674, 0.0578], ["Ga", 0.8333, 0.0003, 0.0569], ["Ga", 0.6685, 0.1666, 0.0572], ["Ga", 0.8335, 0.4994, 0.0583], ["Ga", 0.9998, 0.8325, 0.0584], ["Ga", 0.9998, 0.3331, 0.0574], ["N", 0.0, 0.5, 0.072], ["N", 0.1667, 0.8333, 0.072], ["N", 0.0, 0.0, 0.072], ["N", 0.1667, 0.3333, 0.072], ["N", 0.3333, 0.6667, 0.072], ["N", 0.3333, 0.1667, 0.072], ["N", 0.5, 0.5, 0.072], ["N", 0.6667, 0.8333, 0.072], ["N", 0.5, 0.0, 0.072], ["N", 0.6667, 0.3333, 0.072], ["N", 0.8333, 0.6667, 0.072], ["N", 0.8333, 0.1667, 0.072], ["Ga", 0.0, 0.5, 0.1156], ["Ga", 0.1667, 0.8333, 0.1156], ["Ga", 0.0, 0.0, 0.1156], ["Ga", 0.1667, 0.3333, 0.1156], ["Ga", 0.3333, 0.6667, 0.1156], ["Ga", 0.3333, 0.1667, 0.1156], ["Ga", 0.5, 0.5, 0.1156], ["Ga", 0.6667, 0.8333, 0.1156], ["Ga", 0.5, 0.0, 0.1156], ["Ga", 0.6667, 0.3333, 0.1156], ["Ga", 0.8333, 0.6667, 0.1156], ["Ga", 0.8333, 0.1667, 0.1156], ["N", 0.1667, 0.6667, 0.1299], ["N", 0.3333, 1.0, 0.1299], ["N", 0.1667, 0.1667, 0.1299], ["N", 0.3333, 0.5, 0.1299], ["N", 0.5, 0.8333, 0.1299], ["N", 0.5, 0.3333, 0.1299], ["N", 0.6667, 0.6667, 0.1299], ["N", 0.8333, 1.0, 0.1299], ["N", 0.6667, 0.1667, 0.1299], ["N", 0.8333, 0.5, 0.1299], ["N", 0.0, 0.8333, 0.1299], ["N", 1.0, 0.3333, 0.1299], ["Ga", 0.1667, 0.6667, 0.1734], ["Ga", 0.3333, 1.0, 0.1734], ["Ga", 0.1667, 0.1667, 0.1734], ["Ga", 0.3333, 0.5, 0.1734], ["Ga", 0.5, 0.8333, 0.1734], ["Ga", 0.5, 0.3333, 0.1734], ["Ga", 0.6667, 0.6667, 0.1734], ["Ga", 0.8333, 1.0, 0.1734], ["Ga", 0.6667, 0.1667, 0.1734], ["Ga", 0.8333, 0.5, 0.1734], ["Ga", 0.0, 0.8333, 0.1734], ["Ga", 1.0, 0.3333, 0.1734], ["N", 0.0, 0.5, 0.1877], ["N", 0.1667, 0.8333, 0.1877], ["N", 0.0, 0.0, 0.1877], ["N", 0.1667, 0.3333, 0.1877], ["N", 0.3333, 0.6667, 0.1877], ["N", 0.3333, 0.1667, 0.1877], ["N", 0.5, 0.5, 0.1877], ["N", 0.6667, 0.8333, 0.1877], ["N", 0.5, 0.0, 0.1877], ["N", 0.6667, 0.3333, 0.1877], ["N", 0.8333, 0.6667, 0.1877], ["N", 0.8333, 0.1667, 0.1877], ["Ga", 0.0, 0.5, 0.2312], ["Ga", 0.1667, 0.8333, 0.2312], ["Ga", 0.0, 0.0, 0.2312], ["Ga", 0.1667, 0.3333, 0.2312], ["Ga", 0.3333, 0.6667, 0.2312], ["Ga", 0.3333, 0.1667, 0.2312], ["Ga", 0.5, 0.5, 0.2312], ["Ga", 0.6667, 0.8333, 0.2312], ["Ga", 0.5, 0.0, 0.2312], ["Ga", 0.6667, 0.3333, 0.2312], ["Ga", 0.8333, 0.6667, 0.2312], ["Ga", 0.8333, 0.1667, 0.2312], ["N", 0.1667, 0.6667, 0.2455], ["N", 0.3333, 1.0, 0.2455], ["N", 0.1667, 0.1667, 0.2455], ["N", 0.3333, 0.5, 0.2455], ["N", 0.5, 0.8333, 0.2455], ["N", 0.5, 0.3333, 0.2455], ["N", 0.6667, 0.6667, 0.2455], ["N", 0.8333, 1.0, 0.2455], ["N", 0.6667, 0.1667, 0.2455], ["N", 0.8333, 0.5, 0.2455], ["N", 0.0, 0.8333, 0.2455], ["N", 1.0, 0.3333, 0.2455], ["H", 0.3333, 1.0, 0.2682], ["H", 0.1667, 0.1667, 0.2682], ["H", 0.3333, 0.5, 0.2682], ["H", 0.5, 0.8333, 0.2682], ["H", 0.6667, 0.6667, 0.2682], ["H", 0.6667, 0.1667, 0.2682], ["H", 0.8333, 0.5, 0.2682], ["H", 0.0, 0.8333, 0.2682], ["H", 1.0, 0.3333, 0.2682], ["O", 0.1576, 0.7916, 0.6682], ["Y", 0.2361, 0.9639, 0.7025], ["O", 0.5934, 0.9549, 0.8289], ["O", 0.8007, 0.6235, 0.9624], ["O", 0.8968, 0.5898, 0.7896], ["O", 0.6785, 0.2535, 0.7141], ["O", 0.8259, 0.7277, 0.8623], ["O", 0.7013, 0.3401, 0.6618], ["O", 0.9482, 0.2727, 0.7116], ["O", 0.1713, 0.8155, 0.9586], ["O", 0.1891, 0.5839, 0.7164], ["O", 0.5534, 0.6317, 0.906], ["O", 0.8788, 0.2014, 0.8276], ["Ti", 0.4617, 0.1776, 0.9361], ["O", 0.9641, 0.4718, 0.9587], ["Y", 0.4087, 0.2142, 0.8514], ["O", 0.5605, 0.9447, 0.7631], ["O", 0.1728, 0.2601, 0.7171], ["Ti", 0.0694, 0.6296, 0.6979], ["O", 0.1671, 0.3542, 0.6643], ["O", 0.5447, 0.3374, 0.9126], ["Y", 0.3301, 0.501, 0.9279], ["O", 0.6182, 0.2184, 0.8601], ["O", 0.5082, 0.9872, 0.6634], ["Y", 0.5176, 0.3079, 0.6878], ["Y", 0.9935, 0.0882, 0.805], ["Ti", 0.8387, 0.3308, 0.6867], ["O", 0.2555, 0.3063, 0.9023], ["O", 0.8843, 0.3262, 0.7738], ["O", 0.167, 0.5369, 0.7851], ["O", 0.9057, 0.4863, 0.7156], ["Ti", 0.2187, 0.977, 0.7888], ["Ti", 0.6439, 0.6089, 0.8712], ["O", 0.7256, 0.5893, 0.743], ["Ti", 0.2275, 0.9183, 0.8887], ["O", 0.334, 0.15, 0.8023], ["O", 0.8313, 0.0374, 0.7689], ["Y", 0.0895, 0.3805, 0.7495], ["O", 0.6677, 0.759, 0.7752], ["Ti", 0.8279, 0.8544, 0.6823], ["O", 0.8917, 0.1885, 0.9564], ["Y", 0.7105, 0.1198, 0.7933], ["O", 0.4776, 0.4208, 0.7232], ["Ti", 0.3397, 0.8375, 0.946], ["O", 0.4305, 0.7122, 0.8019], ["O", 0.9885, 0.0232, 0.6682], ["Y", 0.9083, 0.9518, 0.8748], ["Ti", 0.6306, 0.8065, 0.8148], ["O", 0.3541, 0.8634, 0.9084], ["Y", 0.3244, 0.4803, 0.808], ["O", 0.1734, 0.0126, 0.7521], ["Y", 0.9881, 0.4403, 0.8145], ["O", 0.3864, 0.692, 0.6668], ["O", 0.1247, 0.4218, 0.85], ["Y", 0.3405, 0.7241, 0.7567], ["O", 0.3699, 0.0981, 0.901], ["O", 0.5699, 0.6589, 0.8403], ["O", 0.0131, 0.9583, 0.9613], ["O", 0.1293, 0.6572, 0.837], ["Ti", 0.5083, 0.863, 0.6885], ["O", 0.9759, 0.1696, 0.8946], ["O", 0.7691, 0.5548, 0.9066], ["O", 0.8419, 0.7166, 0.6658], ["Y", 0.9208, 0.7696, 0.7563], ["Ti", 0.1486, 0.5857, 0.8751], ["O", 0.3461, 0.5169, 0.7507], ["Ti", 0.7301, 0.3953, 0.8793], ["O", 0.3271, 0.1371, 0.6666], ["O", 0.6759, 0.851, 0.6652], ["O", 0.338, 0.6757, 0.9585], ["O", 0.3913, 0.8933, 0.7169], ["O", 0.0289, 0.8898, 0.8011], ["Ti", 0.6927, 0.9068, 0.7438], ["O", 0.286, 0.859, 0.7875], ["O", 0.3235, 0.172, 0.9582], ["Y", 0.3588, 0.8188, 0.8318], ["O", 0.269, 0.9554, 0.8498], ["Ti", 0.662, 0.8183, 0.9212], ["O", 0.503, 0.4995, 0.9588], ["O", 0.3207, 0.3507, 0.8456], ["O", 0.4924, 0.4504, 0.7833], ["O", 0.1609, 0.2765, 0.7833], ["Y", 0.9607, 0.7013, 0.8313], ["Ti", 0.0398, 0.2122, 0.6874], ["Y", 0.7559, 0.1326, 0.8688], ["O", 0.4738, 0.0204, 0.9588], ["O", 0.6011, 0.4397, 0.858], ["Ti", 0.1544, 0.2847, 0.8681], ["O", 0.482, 0.4686, 0.6651], ["Ti", 0.9513, 0.3454, 0.9322], ["O", 0.0902, 0.1131, 0.8491], ["Y", 0.3538, 0.5101, 0.6973], ["O", 0.8093, 0.917, 0.8289], ["O", 0.6634, 0.0048, 0.7128], ["Y", 0.7623, 0.4147, 0.7549], ["Y", 0.099, 0.1419, 0.934], ["O", 0.1775, 0.3429, 0.9589], ["O", 0.064, 0.7615, 0.7232], ["O", 0.5317, 0.7316, 0.7227], ["Y", 0.9669, 0.7548, 0.9301], ["O", 0.6368, 0.852, 0.9592], ["O", 0.8663, 0.1999, 0.6629], ["Y", 0.3239, 0.2582, 0.7554], ["O", 0.8265, 0.8341, 0.9181], ["O", 0.9902, 0.4936, 0.665], ["Ti", 0.5531, 0.5721, 0.7527], ["O", 0.6917, 0.9348, 0.8904], ["O", 0.3271, 0.6733, 0.8718], ["Ti", 0.6471, 0.4817, 0.9404], ["O", 0.416, 0.1421, 0.7241], ["O", 0.0945, 0.7215, 0.8925], ["O", 0.091, 0.9575, 0.9015], ["O", 0.1172, 0.4691, 0.9098], ["O", 0.8728, 0.4772, 0.8539], ["O", 0.8081, 0.3061, 0.9048], ["Ti", 0.5484, 0.0871, 0.7339], ["O", 0.6308, 0.3232, 0.9609], ["O", 0.5931, 0.1965, 0.7682], ["O", 0.8383, 0.8726, 0.7224]]}, "definitions": "The barrier for holes is the channel's valence edge less the insulator's, and that for electrons is the insulator's conduction edge less the channel's. By our own rule, the glass's valence edge passes over one filled level for every 20 anions, which in oxides usually puts it 0.2 to 0.7 eV under the highest, and with nitrogen can put it further. Its conduction edge passes over up to as many empty levels that are spread over fewer than ten atoms.", "run_times": ["r²SCAN and HSE06 on the channel's crystal (4 atoms): 11 s on 16 vCPUs (Intel Xeon).", "melt, quench and vibrations of the glass with PET-MAD, 6 runs (99 atoms): 2,020 to 2,360 s each on 4 vCPUs (AMD EPYC).", "r²SCAN relaxation of the glass in the DFT code, 6 runs (99 atoms): 101 to 805 s each on 16 vCPUs (AMD EPYC, Intel Xeon).", "levels of the glass in the DFT code, once with HSE06 and twice with dielectric-dependent PBE0, 6 runs (99 atoms): 215 to 1,195 s each on 16 vCPUs (AMD EPYC, Intel Xeon).", "melt and quench of the insulator on the channel with PET-MAD, 10 runs (287 atoms): 691 to 1,631 s each on 16 vCPUs (AMD EPYC, Intel Xeon).", "r²SCAN relaxation of the stack in the DFT code, 10 runs (377 atoms): 365 to 616 s each on 16 vCPUs (AMD EPYC, Intel Xeon)."]}